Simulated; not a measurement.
{"formula": "IrSb3", "space_group": "Im-3", "property": "an insulator's quasiparticle gap, as photoemission measures it", "method": {"name": "G₀W₀, starting from the crystal as relaxed in r²SCAN", "program": "dft", "settings": {"start": "r²SCAN"}, "as_run": ["G₀W₀ from r²SCAN, by the DFT code, on the structure that r²SCAN relaxed in the DFT code, with the screening's full dependence on frequency and without spin–orbit coupling or phonons."], "by_quantity": ["band gap, least direct gap: G₀W₀ from r²SCAN"], "in_general": "One step of many-body perturbation theory corrects a starting functional's band edges for screened exchange and correlation. Excitons, phonons and spin–orbit coupling, which usually lower absorption edges, are left out. Started from r²SCAN it averaged 0.1 eV above 24 simple solids' measured gaps, and started from HSE06 0.3, scattering by 0.2. Those tests extrapolated the basis, where this calculation takes the DFT code's correction for it, and their errors needn't hold where compact d or f levels form a band edge. The DFT code calculates the quasiparticle levels. Our own scripts extrapolate them in k-points, apply the DFT code's correction for the incomplete basis, interpolate the corrections onto the crystal's denser bands, and for heavy atoms may estimate spin–orbit coupling from its effect in r²SCAN."}, "notes": ["G₀W₀ from r²SCAN, by the DFT code, on the structure that r²SCAN relaxed in the DFT code, with the screening's full dependence on frequency and without spin–orbit coupling or phonons."], "caution": "Some of these results are doubtful; see the notes after them.", "values": {"band_gap_by_G₀W₀_from_r²SCAN_in_eV": 0.51, "least_direct_gap_by_G₀W₀_from_r²SCAN_in_eV": 0.51, "excess_of_the_least_direct_gap_over_the_band_gap_by_G₀W₀_from_r²SCAN_in_eV": 0}, "structure": {"cell": {"a": 9.327}, "sites": [["Ir", "8c", 0.25, 0.25, 0.25], ["Sb", "24g", 0, 0.1534, 0.3397]], "relaxed_in": "r²SCAN", "starting_structure": "a measured one from the Crystallography Open Database"}, "notes_on_the_results": {"notes": ["Band gap by G₀W₀: 0.51 eV, direct, at Γ.", "In r²SCAN, G₀W₀'s two edge states lie 0.36 eV apart. With bare exact exchange in place of r²SCAN's exchange and correlation they would lie 4.4 eV apart, so screening takes back 3.8 eV. The quasiparticles' weights Z are 0.76 at the top and 0.74 at the bottom.", "Convergence: 32 k-points, with the screening and the empty bands cut off at 100 eV, give an unconverged 0.89 eV between the final edge states. Extrapolating the mesh, from 16 and 32 points, changes that by +0.02 eV. The DFT code's own correction for the incomplete basis, taken from two further runs on that finer mesh, one without it and one with it and with the program's own choice of bands and screening cutoff, changes those states' separation by −0.41 eV. The numerical error is about ±0.25 eV, mostly from the basis. That error's share from the basis isn't measured for this crystal, but is taken as 40% of the correction, and at least 0.25 eV.", "The compact d levels of Ir converge very slowly with the basis in GW, so where they form a band edge, the gap rests on the DFT code's correction for that basis, and may be off by a few tenths of an eV. But its accuracy isn't established for Ir, where the error may be larger. Spin–orbit coupling changes r²SCAN's gap by under 0.02 eV."], "on_the_method": {"caveats": ["The compact d levels of Ir converge very slowly with the basis in GW, so where they form a band edge, the gap rests on the DFT code's correction for that basis, and may be off by a few tenths of an eV. But its accuracy isn't established for Ir, where the error may be larger.", "The numerical error is about ±0.25 eV, mostly from the basis. That error's share from the basis isn't measured for this crystal, but is taken as 40% of the correction, and at least 0.25 eV."], "uncertainty_of_the_calculation": {"band gap": "0.25 eV"}}}, "run_times": {"this_calculation": ["G₀W₀@r²SCAN quasiparticle energies with their ground state, 2 runs (16 atoms, 1,045 bands, 100 eV screening cutoff): 26 s (16 k-points) and 27 s (32 k-points) on 16 vCPUs (AMD EPYC).", "G₀W₀@r²SCAN quasiparticle energies without the basis correction, with their ground state (16 atoms, 32 k-points, 1,045 bands, 100 eV screening cutoff): 81 s on 16 vCPUs (Intel Xeon).", "G₀W₀@r²SCAN quasiparticle energies with the basis correction, with their ground state (16 atoms, 32 k-points, 659 bands, 100 eV screening cutoff): 77 s on 16 vCPUs (Intel Xeon).", "r²SCAN+SOC single point with band energies, 2 runs (16 atoms, 32 k-points): 20 s (with a search for the band edges over many further k-points) and 24 s (bands at 7 k-points) on 16 vCPUs.", "r²SCAN single point with band energies (16 atoms, 32 k-points, bands at 7 k-points): 15 s on 4 vCPUs (AMD EPYC).", "Together these used 69 vCPU-minutes."]}}